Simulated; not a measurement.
{"formula": "Sc2TeSe2", "space_group": "Immm", "property": "point defect", "of": {"defect": "Te vacancy"}, "method": {"name": "HSE06 supercell at one k-point, with the atoms held where r²SCAN+rVV10 left them after a search in PBEsol, and corrected for its size", "program": "VASP 6.6.1, with our DFT code for the band gap and the permittivities, and pydefect 0.10.1 for the correction", "known_error": "Seven anion vacancies' levels were 0.5 eV from measured ones on average."}, "notes": ["Charges from +2 to 0 were calculated, in a supercell of 50 atoms whose images lie 11.4 Å apart. There, at one mean-value k-point, away from Γ, VASP relaxed six defect structures with PBEsol, and then, with r²SCAN+rVV10, the best at each charge that the defect held. A relaxation stops, often at its first step in the second functional, once it is predicted to gain under 4 meV more in the first or 8 meV in the second, and that gain is counted. One that runs out of steps may have up to 50 meV left. The size correction (after Kumagai and Oba) uses a static permittivity of 17 to 25 by axis.", "A shallow level's depth isn't the hybrid's own, since the model takes its mass and permittivity from the study in r²SCAN.", "The remaining notes are on the crystal's structure and ground state.", "Without spin–orbit coupling, a narrow gap in r²SCAN+rVV10 of a compound of Sb, Te, Hg or Tl can be too wide as well as too narrow.", "With spin–orbit coupling a gap in r²SCAN+rVV10 is usually too narrow, so it needn't be nearer the real one than the gap without."], "caution": "Some of these results are doubtful; see the notes after them.", "values": {"host_band_gap_eV": 1.34, "stable_charges": [2, 1, 0], "further_charges_may_be_stable": true, "transition_levels": [{"charges": "+2/+1", "above_valence_band_eV": 1.27, "below_conduction_band_eV": 0.07, "kind": "shallow donor"}, {"charges": "+1/0", "above_valence_band_eV": 1.32, "below_conduction_band_eV": 0.02, "kind": "shallow donor"}]}, "structure": {"cell": {"a": 3.96, "b": 5.354, "c": 12.522}, "sites": [["Sc", "4i", 0, 0, 0.1687], ["Te", "2b", 0, 0.5, 0.5], ["Se", "4j", 0.5, 0, 0.3142]], "relaxed_in": "r²SCAN+rVV10", "starting_structure": "a calculated one, made by putting other elements into a structure from the Materials Project or the Crystallography Open Database and relaxing it with the learned potential PET-OMat"}, "ground_state": {"method": "r²SCAN+rVV10", "program": "our DFT code", "energy_above_hull_meV_per_atom": 33, "magnetic_order": "none"}, "notes_on_the_results": {"notes": ["VASP then ran HSE06 on two of the defect's structures and on the perfect cell, with the atoms held. Those are the states that were stable in r²SCAN or might become so, and the hybrid hasn't tested any other charge. The valence-band top is the perfect cell's highest level, moved by r²SCAN's step from its k-point to the true top, and the gap of 1.3 eV is HSE06's by our DFT code. These values leave out spin–orbit coupling, which narrows the ground state's gap by 0.15 eV.", "As the Fermi level rises through the gap, the defect's charge goes from +2 to +1, then 0. (+2/+1) is shallow: no deeper state of its electron was found, and a hydrogen-like model with a calculated band mass of 0.57 free-electron masses binds it by roughly 0.073 eV. (+1/0) is shallow: no deeper state of its electron was found, and a hydrogen-like model with a calculated band mass of 0.57 free-electron masses binds it by roughly 0.018 eV. No negative state was found to be stable in the gap.", "Counting from the valence-band top, the study from r²SCAN+rVV10's energies, in the same gap, has (+2/+1) shallow, about 0.073 eV from the conduction-band bottom by a hydrogen-like model; (+1/0) shallow, about 0.018 eV from the conduction-band bottom by a hydrogen-like model.", "At a charge of +2, its 4 nearest Sc (at first 2.90 Å away) move about 0.3 Å outwards.", "In HSE06 some of the charge is in a band at a charge of +1, so that state is left out.", "No run was made at a negative charge, since the search stops where PBEsol shows no level of the defect's own for more electrons, so such a state isn't ruled out.", "These further numbers aren't settled. A state at a charge of +1 isn't counted, since some of the charge is in a band. If it is counted, then by HSE06's own states, at +2 and +1, (+2/+1) lies 0.03 eV inside the conduction band. The energy of so spread an electron depends on the cell. At its one k-point, the perfect crystal's lowest empty level lies 0.38 eV above the conduction-band bottom, and the electron gains up to 0.10 eV by exchange with itself."]}, "run_times": {"this_property": ["Our DFT code, r²SCAN single point, 2 runs (5 atoms): 7 s (72 k-points) and 12 s (320 k-points) on 4 vCPUs (AMD EPYC).", "Our DFT code, r²SCAN single point with band energies, 2 runs (5 atoms, 72 k-points): 8 s (bands at 28 k-points) and 10 s (bands at 78 k-points) on 4 vCPUs (AMD EPYC).", "Our DFT code, HSE06 single point with band energies (5 atoms, 135 k-points, bands at 6 k-points): 76 s on 16 vCPUs (AMD EPYC).", "Our DFT code, r²SCAN single point with band energies (5 atoms, 144 k-points, bands at 4 k-points): 7 s on 4 vCPUs (AMD EPYC).", "Our DFT code, r²SCAN DFPT Γ-point phonons, permittivity and Born charges with their ground state (5 atoms, 135 k-points, further k-points of its own for the field's response): 27 s on 16 vCPUs (AMD EPYC).", "pydefect, finite-size charge corrections, 6 runs: 2 to 3 s each on 4 vCPUs, summing to 15 s.", "Its runs, timed or not, include those on the perfect crystal, and the semilocal search for the defect's structures."]}}